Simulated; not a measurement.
{"property": "adsorption energy", "adsorbate": "Co(iPr-amd)2", "adsorbate_name": "bis(N,N'-diisopropylacetamidinato)cobalt", "adsorbate_formula": "C16H34CoN4", "surface": "α-cristobalite SiO₂(101) with 4.9 single silanols per nm²", "series": ["Adsorption of compounds of Co on α-cristobalite SiO₂(101) with 4.9 single silanols per nm², changing the ligands", "Adsorption of the compounds M(iPr-amd)2 on α-cristobalite SiO₂(101) with 4.9 single silanols per nm², changing the central atom M", "Adsorption of Co(iPr-amd)2 on the metals, nitrides and oxides that meet in selective deposition, changing the surface"], "definition": "The energy of the slab with one adsorbate, less those of the relaxed clean slab and the free adsorbate, so that a negative one means binding. It has no zero-point, thermal or spin–orbit term.", "method": "Plane-wave PAW DFT, with a dipole correction and Gaussian smearing of 0.01 eV, extrapolated to none. r²SCAN+rVV10 relaxed the slabs at a cutoff of 570 eV with the Γ point. rev-vdW-DF2, RPBE-D3, HSE06-D3 and ωB97M-V are self-consistent single points on those structures, at 510 eV (570 for ωB97M-V). D3 is the dftd3 library's, with zero damping for RPBE and Becke–Johnson damping for HSE06. The free adsorbate is in a box, at Γ, relaxed from a conformer that the learned potential OrbMol chose. The DFT code's cutoffs are the middle of a smooth edge, and its single points have its search for lower electronic states. Its runs with the adsorbate are spin-polarised, with the total moment held.", "slab": "The slab was cut from the bulk crystal, with two sheets of tetrahedra. Its lowest layers are held at the bulk's places, and their cut bonds are capped with H. Its top was annealed with the learned potential PET-MAD-S 1.6, and r²SCAN+rVV10 then chose among several forms. Its cell has 64 O, 32 Si and 16 H, and one adsorbate on one side, which is 0.61 per nm².", "search": "The learned potential PET-MAD with D3 and another learned potential proposed poses from 240 starts and 48 further moves. DFT took a few steps in 10 trials, and went on to relax 5. The search was for the whole molecule, and didn't look for its reactions, whose products may lie much lower. Starts were put in contact, so a barrier may lie between the gas and a structure here.", "known_errors": "Against 14 measured energies of small molecules on hydroxylated silica, r²SCAN+rVV10 failed our check. It missed them by 0.51 eV on average (95% of their mean), mostly binding too strongly, and changes between like cases by 0.30 eV (326%). The other methods' errors in the energies were 83% in rev-vdW-DF2, 78% in RPBE-D3, 101% in HSE06-D3 and 93% in ωB97M-V. All but one of those cases set a powder against the best site of a small patch of glass, which has deep hollows and strained Si. They leave out additions across a Si–O bond, by a rule made after the first results. On quartz, the one crystal, r²SCAN+rVV10's error was 5%. None of those adsorbates had Co. In 76 adsorptions of molecules on silicon and, less often, its oxide and nitride, mostly weak ones, the mean differences from our values corrected to CCSD(T) were 8% (0.05 eV) for r²SCAN+rVV10, 10% for rev-vdW-DF2, 12% for ωB97M-V, 15% for RPBE-D3 and 17% for HSE06-D3. In 70 random cases, two searches that were at least as thorough as this one differed by over 0.05 eV in five (by up to 1.2 eV, or about 50%), and in a sixth only one of them found a minimum with the molecule whole. So a lower structure is missed in a few per cent or more. In 25 cases, 1.3 to 2 times the area moved the energy by 0.02 eV on average (1%), and 0.19 at most. In 27 cases on nine crystalline faces, a slab half as thick again moved it by 0.01 eV on average (1%) and 0.08 at most, but on rutile TiO₂(110) the thickness moved it by up to 0.3 eV (12%).", "adsorption_energy_eV": {"r²SCAN+rVV10": -1.23, "rev-vdW-DF2": -1.09, "RPBE-D3": -1.15, "HSE06-D3": -1.25, "ωB97M-V": -1.25}, "agreement": "The 5 functionals agree on the sign. They span 0.16 eV, or 13% of r²SCAN+rVV10's value.", "log10_of_the_desorption_rate_per_s": {"about": "Only an estimate, which takes the binding energy for the barrier. Its prefactor of 1e16 per second is assumed, and could be off by two or three powers of ten. Each 0.1 eV of error in the energy is about another, and r²SCAN+rVV10 mostly binds too strongly, so the true rate is probably higher, and may lie outside the range. A reaction may come first.", "150 °C": {"r²SCAN+rVV10": 1, "range_over_the_functionals": [1, 3]}, "300 °C": {"r²SCAN+rVV10": 5, "range_over_the_functionals": [5, 6]}}, "in_r²SCAN+rVV10": {"geometry": {"about": "A bond here is a distance within 0.4 Å of the sum of two covalent radii, or 0.3 Å with H.", "binding": "No atom of it is within bonding distance of the surface. It accepts 1 hydrogen bond.", "hydrogen_bonds_ang": [{"surface O–H···N": 1.75}], "height_of_its_lowest_C_over_the_outermost_O_ang": 1.3, "its_most_changed_bonds_free_and_adsorbed_ang": {"Co–N": [[2.003, 2.033], [1.999, 1.984], [2.0, 1.988], [2.003, 2.004]], "C–N": [[1.329, 1.355], [1.445, 1.463], [1.328, 1.318], [1.445, 1.452]]}, "largest_move_in_the_slab_but_for_H_ang": {"O": 0.34}, "shortest_distance_to_its_periodic_images_ang": 4.23}, "parts_of_the_energy_eV": {"straining_the_slab": 0.18, "straining_the_adsorbate": 0.09, "between_its_periodic_images_without_the_slab": -0.02, "joining_the_two_in_those_shapes": -1.48}, "rVV10's_term_within_the_whole_eV": -0.64, "bader_charges_e": {"net_on_the_adsorbate's_atoms": 0.09, "at_its_closest_bonds_before_and_after": {"surface H (which had bonds to 1 O)": [0.62, 0.63], "adsorbate N (which had bonds to 2 C and 1 Co)": [-1.3, -1.26]}}, "dipole_of_the_free_adsorbate_debye": 0.1, "shift_of_the_vacuum_level_on_adsorption_eV": -0.65, "moments_muB": {"free_adsorbate": 3.0, "clean_slab": 0.0, "slab_with_the_adsorbate": 3.0, "of_which_on_the_adsorbate_by_hirshfeld": 2.96}, "other_relaxed_structures": [{"binding": "No atom of it is within bonding distance of the surface. It accepts 1 hydrogen bond.", "energy_from_the_same_zero_eV": -1.18}], "structure": {"about": "In Å, from the slab's nearest atom, with z along the outward normal.", "cell_ang": [[12.857, 0.0, 0.0], [-2.052, 12.692, 0.0], [0.0, 0.0, 32.0]], "adsorbate": ["Co 0.13 -0.10 2.76", "C 1.42 1.51 5.72", "C 0.15 0.71 5.94", "C 0.42 -0.51 6.82", "N -0.37 0.31 4.65", "C -1.62 -0.10 4.43", "C -2.74 -0.05 5.42", "N -1.74 -0.58 3.20", "C -3.00 -0.92 2.58", "C -2.77 -2.06 1.60", "C -3.58 0.31 1.87", "H 2.15 0.90 5.18", "H 1.86 1.81 6.68", "H 1.23 2.41 5.13", "H -0.58 1.36 6.46", "H 0.82 -0.21 7.80", "H -0.49 -1.09 6.99", "H 1.14 -1.16 6.34", "H -3.08 -1.06 5.66", "H -2.44 0.44 6.35", "H -3.59 0.49 5.00", "H -3.72 -1.26 3.33", "H -3.69 -2.35 1.09", "H -2.02 -1.76 0.86", "H -2.38 -2.94 2.11", "H -2.85 0.66 1.13", "H -4.52 0.07 1.36", "H -3.75 1.13 2.57", "C 1.61 3.16 1.97", "C 0.99 2.35 0.83", "C -0.40 2.87 0.51", "N 0.90 0.93 1.18", "C 1.98 0.12 1.22", "C 3.27 0.39 0.52", "N 1.71 -0.96 1.93", "C 2.64 -2.06 2.13", "C 3.44 -1.84 3.42", "C 1.85 -3.35 2.19", "H 1.69 4.21 1.70", "H 0.98 3.08 2.86", "H 2.60 2.79 2.23", "H 1.61 2.47 -0.06", "H -0.85 2.36 -0.34", "H -1.06 2.73 1.37", "H -0.37 3.94 0.28", "H 4.12 -0.03 1.05", "H 3.23 -0.09 -0.47", "H 3.44 1.45 0.35", "H 3.33 -2.12 1.28", "H 4.13 -2.67 3.59", "H 2.76 -1.76 4.26", "H 4.02 -0.91 3.37", "H 1.16 -3.33 3.04", "H 1.26 -3.49 1.29", "H 2.52 -4.21 2.31"], "nearest_atoms_of_the_slab": ["H 0.00 0.00 0.00", "H -3.21 -0.94 -0.62", "H 2.63 -4.06 -0.55", "H -3.98 1.78 -0.67", "O 3.42 -3.55 -0.74", "O 1.08 1.22 -2.19", "O -0.38 -0.50 -0.78", "O 5.37 2.49 -1.18", "O -1.52 1.06 -2.60", "O -3.92 -0.65 -1.22", "H -0.27 -3.00 -0.96", "O -0.09 -3.94 -1.12", "O 1.50 5.56 -1.10", "O 3.60 1.42 -2.88", "Si -0.19 0.21 -2.22", "O 4.81 -1.90 -2.16", "O 2.22 3.59 -2.74", "H 2.39 5.80 -0.80", "O 2.21 -2.07 -2.60", "Si 2.12 2.03 -3.13", "O -4.32 2.67 -0.82", "O -0.17 4.57 -2.90", "O -2.68 4.36 -2.16", "H 6.29 2.47 -0.87", "Si 3.54 -2.90 -2.21", "Si 5.14 1.80 -2.65", "Si 1.37 4.96 -2.60", "O 5.98 0.42 -2.75"]}}, "orbital_levels_from_the_vacuum_eV": {"about": "A thin slab's edges differ from a thick crystal's, and may be those of either face. An empty level within 1.2 eV of the vacuum is left out.", "r²SCAN+rVV10": {"clean_slab_over_the_whole_zone": {"highest_filled": -8.31, "lowest_empty": -1.59}, "free_adsorbate": {"highest_filled": -4.11, "lowest_empty": -1.81}, "with_the_adsorbate_on_the_mesh": {"highest_filled": -4.32, "lowest_empty": -2.06, "shares_of_those_on_the_adsorbate": [0.99, 0.99]}}, "HSE06": {"clean_slab_over_the_whole_zone": {"highest_filled": -9.17, "lowest_empty": -1.4}, "free_adsorbate": {"highest_filled": -4.99}, "with_the_adsorbate_on_the_mesh": {"highest_filled": -5.18, "shares_of_those_on_the_adsorbate": [1.0]}}}, "runs_below": "They are those on the slab with its adsorbate, and any that ran out of memory. The references' had like inputs, and are left out with their warnings. The first steps were stopped after six on purpose, which the DFT code can call a failure.", "run_times": ["relaxations with a learned potential, and not DFT (167 atoms): 81 s on one shared H100.", "search for poses with the learned potential PET-MAD-S 1.6.0 and D3 (167 atoms): 3,084 s on 16 vCPUs (AMD EPYC).", "r²SCAN+rVV10 first steps from several poses in the DFT code, 3 runs (167 atoms): 660 to 1,387 s each on 8 vCPUs (AMD EPYC).", "run in the DFT code that needed more memory, 7 runs: 103 to 1,026 s each on 8 vCPUs (AMD EPYC, Intel Xeon).", "r²SCAN+rVV10 relaxation, 5 runs (167 atoms): 85 to 784 s each on 16 vCPUs (AMD EPYC, Intel Xeon).", "r²SCAN+rVV10 single point, 2 runs (167 atoms): 162 to 352 s each on 16 vCPUs (AMD EPYC).", "rev-vdW-DF2 and RPBE single points (167 atoms): 192 s on 8 vCPUs (AMD EPYC).", "HSE06 single point (167 atoms): 46 s on one H200.", "ωB97M-V single point (167 atoms): 154 s on one H200."]}